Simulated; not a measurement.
{"formula": "CsLiCN2", "space_group": "P2/c", "property": "point defect", "of": {"defect": "K on Cs's site"}, "method": {"name": "HSE06 supercell at one k-point, with the atoms held where r²SCAN left them after a search in PBEsol, and corrected for its size", "program": "VASP 6.6.1, with our DFT code for the band gap and the permittivities, and pydefect 0.10.1 for the correction"}, "notes": ["Charges from +2 to −2 were calculated, in a supercell of 60 atoms whose images lie 10.2 Å apart. There, at one mean-value k-point, away from Γ, VASP relaxed 15 defect structures with PBEsol, and then, with r²SCAN, the best at each charge that the defect held. A relaxation stops, often at its first step in the second functional, once it is predicted to gain under 4 meV more in the first or 8 meV in the second, and that gain is counted. One that runs out of steps may have up to 50 meV left. The size correction (after Kumagai and Oba) uses a static permittivity of 9 to 49 by axis.", "An electron that might trap itself beside it wasn't sought.", "The remaining notes are on the crystal's structure and ground state.", "The gap in r²SCAN is typically 20 to 30% too narrow, by our tests."], "caution": "Some of these results are doubtful; see the notes after them.", "structure": {"cell": {"a": 6.224, "b": 4.709, "c": 5.969, "beta": 112.86}, "sites": [["Cs", "2e", 0, 0.2414, 0.25], ["Li", "2f", 0.5, 0.9938, 0.25], ["C", "2b", 0.5, 0.5, 0], ["N", "4g", 0.377, 0.2849, 0.9515]], "relaxed_in": "r²SCAN", "starting_structure": "a calculated one from the Alexandria database"}, "values": {"stable_charges": null, "transition_levels": null}, "ground_state": {"method": "r²SCAN", "program": "our DFT code", "energy_above_hull_meV_per_atom": 51, "magnetic_order": "none"}, "notes_on_the_results": {"notes": ["VASP then ran HSE06 on four of the defect's structures and on the perfect cell, with the atoms held. Those are the states that were stable in r²SCAN or might become so, and the hybrid hasn't tested any other charge. The valence-band top is the perfect cell's highest level, moved by r²SCAN's step from its k-point to the true top, and the gap of 4.0 eV is HSE06's by our DFT code.", "Its levels in HSE06 aren't settled, since the study in r²SCAN, with self-interaction taken out, traps a hole on it, and the hybrid binds it less than that study does, and by under 0.6 eV if at all, on a structure from that study.", "Counting from the valence-band top, the study from r²SCAN's energies, in the same gap, has (+1/0) at 0.46 eV; (0/−1) at 3.89 eV. That study's energy at a charge of +1 isn't plain r²SCAN's, whose self-interaction tends to spread a carrier. The trapped hole's energy is taken from its orbital, as calculated in the same structure without that carrier. Not all of that study's levels are settled.", "These further numbers aren't settled. By HSE06's own states, at +1, 0, −1 and −2, (+1/0) lies 0.00 eV inside the valence band, and (0/−1) lies 0.18 eV below the conduction-band bottom. The energy of so spread a hole depends on the cell. At its one k-point, the perfect crystal's highest filled level lies 0.06 eV below the valence-band top, and the hole gains up to 0.14 eV by exchange with itself."], "on_the_method": {"known_error": "This sort of defect wasn't checked systematically, but donors' levels deeper than 0.1 eV were 0.3 eV from measured ones on average, and anion vacancies' 0.5 eV."}}, "run_times": {"this_property": ["Our DFT code, r²SCAN single point (10 atoms, 60 k-points): 9 s on 4 vCPUs (Intel Xeon).", "Our DFT code, HSE06 single point with band energies (10 atoms, 36 k-points, bands at 5 k-points): 46 s on 16 vCPUs (Intel Xeon).", "Our DFT code, r²SCAN single point with band energies (10 atoms, 126 k-points, bands at 4 k-points): 10 s on 4 vCPUs (Intel Xeon).", "Our DFT code, r²SCAN DFPT Γ-point phonons, permittivity and Born charges with their ground state (10 atoms, 60 k-points, further k-points of its own for the field's response): 19 s on 16 vCPUs (Intel Xeon).", "pydefect, finite-size charge corrections, 24 runs: 2 to 7 s each on 4 vCPUs (AMD EPYC), summing to 83 s.", "Its runs, timed or not, include those on the perfect crystal, and the semilocal search for the defect's structures."]}}